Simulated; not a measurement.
{"formula": "Ni2IrGa3", "space_group": "P4/mmm", "property": "optical response and colour of a metal", "method": {"name": "r²SCAN", "program": "dft", "known_error": "In our tests on 21 metals, its reflectance near 633 nm missed the measured one by 4 percentage points in the median, but by 19 to 28 in copper, TiN and AuAl₂, and in an earlier test by 38 in VN."}, "notes": ["The spectrum is that of independent particles, without local fields or spin–orbit coupling. The free electrons' damping isn't calculated, but taken as 0.1 eV. The transitions between bands are smeared by 0.1 eV, and their lifetimes, which would smooth peaks and dips, are left out.", "A reflectance is a flat surface's at normal incidence, and the colour is that of its mirror reflection in daylight. They and ε are means over polarisations. The film is free-standing and has that mean ε, and the sunlight is AM1.5G. The sphere is far smaller than the wavelength, and a value for a range is a mean over photon energy.", "The lowest plasmon is taken as the first energy at which ε₁ rises through zero with an ε₂ under 2, or under 5 if that zero is sharp. The strongest peak of energy loss can lie far higher. Over 8 eV ε₁ often grazes zero, so the plasmon can be many eV wide, and another zero could have counted. Its energy hasn't been tested against measurement."], "values": {"unscreened_plasma_energy_of_free_electrons_eV": 5.65, "least_unscreened_plasma_energy_over_polarisations_eV": 5.09, "polarisation_of_plasmon_and_onset": "across c", "lowest_plasmon_eV": 19.78, "interband_onset_eV": null, "reflectance_percent": {"450 nm": 42, "550 nm": 46, "633 nm": 51, "650 nm": 53}, "permittivity_at_633_nm": {"ε1": -2.1, "ε2": 15}, "interband_ε2": {"0.5 eV": 42, "0.75 eV": 17, "1 eV": 19, "1.25 eV": 18, "1.5 eV": 19, "2 eV": 14, "3 eV": 9.9, "5 eV": 8.9}, "plasmonic_quality_−ε1/ε2_at_633_nm": 0.14, "colour_CIELAB": {"L*": 74, "a*": 3, "b*": 5, "C*": 6}, "sunlight_absorbed_by_an_opaque_piece_percent": 43, "daylight_through_a_10_nm_film_percent": 34, "width_of_hyperbolic_range_eV": 0.0, "absorption_of_a_small_sphere_in_water_um2_per_um3": {"400 to 700 nm": 20, "700 to 1350 nm": 6.9}, "mean_interband_ε2_from_800_to_2500_nm": 21}, "structure": {"cell": {"a": 2.939, "c": 8.737}, "sites": [["Ni", "2g", 0, 0, 0.3392], ["Ir", "1a", 0, 0, 0], ["Ga", "1d", 0.5, 0.5, 0.5], ["Ga", "2h", 0.5, 0.5, 0.1816]], "relaxed_in": "r²SCAN", "starting_structure": "a calculated one from the Alexandria database"}, "ground_state": {"method": "r²SCAN", "program": "dft", "energy_above_hull_meV_per_atom": 56, "magnetic_order": "none"}, "notes_on_the_results": {"notes": ["The free electrons' plasma energy is 5.65 eV (5.9 across c and 5.1 along c). The plasmon is given for light polarised across c, where the crystal conducts best. That polarisation's ε₁ first rises through zero at 2.39 eV, but with an ε₂ of 12 that is too damped to count as a plasmon. The lowest zero that is sharp, or has little loss, is the plasmon at 19.78 eV.", "Up to 8 eV, the mean ε₂ of the transitions between bands has a local peak of 14 at 6.2 eV. For light polarised across c, the ε₂ of the transitions between bands is already over 1 at 0.3 eV, the lowest energy that is looked at, so no onset is given. A clear window, in which it stays under 1 just above the plasmon, is looked for only where the plasmon lies under 5 eV.", "At 633 nm, depending on the polarisation, it reflects 54% across c and 47% along c, a contrast of 7 points.", "The absorption of a small sphere of it in water has no strong, clear peak between 0.5 and 5 eV. The sphere's plasmon needs ε₁ near −3.5 and a small ε₂.", "From 2.07 eV to 2.38 eV, ε₁ is negative for one polarisation and positive for another, and that is the widest of several such stretches. But to count as hyperbolic it has to be larger in size than ε₂ in both, and no such range is 0.05 eV wide. Within that stretch it comes nearest at 2.19 eV, where ε is −2.4 + 13i across c and 1.9 + 11i along c."]}, "run_times": {"this_property": ["r²SCAN single point with independent-particle optics (6 atoms, 768 k-points, 192-point k-mesh for the optics, 87 bands, k·p interpolation between the k-points): 39 s on 4 vCPUs (AMD EPYC)."]}}